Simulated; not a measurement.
{"material": "amorphous SiO₂/largely crystalline HfO₂ with an oxide layer of 75% Sr and 25% Ba", "family": "dipole layers between amorphous silica and largely crystalline hafnia", "design": {"dopant": "Ba", "codopant": "Sr", "share": 75}, "added_cations_1e14_per_cm2": {"Ba": 1.81, "Sr": 5.44}, "method": "Learned potentials made this structure. NEP89 quenched the two films, and PET-MAD relaxed them, and then, with every mass set to 25 u, melted the middle of the stack at 5000 K, held it at 3200 K for 4.5 ps, cooled it to 1400 K in 9 ps and then to 100 K, and relaxed it. r²SCAN at 500 eV (PAW, Γ point, dipole correction) then relaxed it for up to 12 steps, towards 0.12 eV/Å. Atoms tagged 0 stayed where the potentials put them, and those tagged 2 moved as one body. The undoped stacks' and crystalline oxides' values were calculated beforehand in the DFT code, with the same PAW files. A threshold shift is the vacuum step of a blank, which is the same stack with a layer of HfO₂, less this stack's.", "check_against_measurements": "This method missed its check: for six elements, differences between mean shifts were 0.32 V off, where 0.25 was allowed and predicting no change gives 0.44. That supports a large change's direction, and not its size. The other quantities are unchecked. No measured shift was compared for Ba. Measured with Sr alone, in other stacks: the most negative of five caps of unknown dose (Kirsch et al., Applied Physics Letters, 2008), whose shifts were 0.25 to 0.6 V in size (Sivasubramani et al., VLSI Symposium 2007).", "limits": "There is no silicon channel, gate metal or fixed charge, and the layer was put at the interface by hand. The potentials have no explicit long-range electrostatics. PET-MAD's energies favour large dipoles more than r²SCAN's do, so it probably exaggerates differences between layers. The slab's free faces can set its gap. The melt's height is fixed by an assumed volume for each oxide, which the added thickness mostly repeats.", "note": "This is one small glass. Its step scatters from glass to glass by 0.6 to 1.2 V, depending on the layer, so only the mean of many is a prediction. A state's shares are as the DFT code divides it among the atoms, and another division would give other shares.", "zero_of_the_shifts": "The blank only adds HfO₂ to HfO₂, which should shift nothing, yet its vacuum step lies 0.26 ± 0.05 V from that of the stack with no layer, for an unknown cause. So the zero of these shifts is unsure by about that much, and those from the blank were mostly more negative than the measured ones.", "threshold_shift_of_all_cells_V": {"mean": -1.08, "standard_error": 0.088, "cells": 127, "mean_from_the_stack_with_no_layer": -0.823}, "r2SCAN": {"vacuum_step_hafnia_less_silica_eV": -1.014, "slab_gap_eV": 4.433, "highest_filled_state_shares": {"O": 0.95, "Si": 0.0, "Hf": 0.05, "Sr": 0.0, "Ba": 0.0}, "lowest_empty_state_shares": {"O": 0.43, "Si": 0.0, "Hf": 0.55, "Sr": 0.01, "Ba": 0.0}, "threshold_shift_V": -0.337, "largest_force_left_eV_per_angstrom": 0.096, "dopants": {"Ba": {"effective_coordination_number": 7.7, "oxygen_bond_angstrom": 2.868, "share_of_its_oxygens_on_Si": 0.39, "share_of_its_oxygens_on_Hf": 0.67}, "Sr": {"effective_coordination_number": 5.09, "oxygen_bond_angstrom": 2.52, "share_of_its_oxygens_on_Si": 0.55, "share_of_its_oxygens_on_Hf": 0.5}}, "Si_O_Si_bridges": 42, "oxygens_on_one_Si": 12, "O_O_bonds": 0}, "structure_from_the_learned_potentials": {"cell_angstrom": [10.5, 10.5, 29.0], "elements": "O O O O Si O O Si O Si O Si O O O O O Si Si O O Si Si Si O Si O O O Si O O O Si Si O O O Si O Si O O Si O Si O O Si O O O O O Si O O O O O O Si O Si Si O O O Si O O Si O O Hf O O O O O Hf O Hf Hf O O O Hf Hf O Hf Hf O O Hf Hf O O O O O O O O O Hf O O Hf Hf O O O O O O O Hf O O O Hf Hf Hf O Hf Hf O O O Hf O O O Hf O O O Hf O Hf O Hf O O O O Sr O Sr Sr O Sr O O Ba O Sr Ba Sr", "tags": "1110101011001110101010100111111101010000011100000000000110011100111100011122121222121121222221111111221212212122121121211121112222122112211121221111111111111111", "positions_angstrom": [[3.356, 5.516, 11.733], [7.956, 7.934, 9.969], [9.705, 2.674, 11.865], [5.884, 2.443, 5.498], [0.593, 3.0, 11.028], [0.564, 1.267, 5.413], [9.182, 0.175, 10.995], [8.22, 1.629, 8.298], [8.99, 5.852, 8.879], [4.153, 5.106, 10.375], [4.979, 0.571, 7.264], [3.121, 4.092, 7.681], [7.527, 7.607, 12.603], [0.764, 9.456, 9.848], [0.792, 6.865, 9.591], [8.508, 2.124, 5.259], [9.896, 8.43, 11.844], [9.2, 8.319, 5.876], [1.477, 8.233, 9.048], [8.0, 7.351, 5.27], [5.577, 0.982, 9.836], [5.835, 0.018, 8.517], [8.61, 7.527, 11.467], [1.862, 1.843, 8.776], [3.276, 1.653, 5.63], [4.449, 7.704, 9.074], [8.263, 2.195, 9.786], [3.216, 4.912, 9.074], [3.943, 5.799, 14.223], [3.372, 6.676, 12.96], [7.379, 1.53, 12.326], [0.406, 4.37, 10.186], [7.012, 6.582, 7.547], [10.176, 5.759, 9.956], [3.934, 6.487, 6.168], [3.022, 8.255, 9.603], [9.583, 1.3, 7.495], [5.411, 6.386, 5.474], [4.66, 1.943, 6.448], [0.157, 7.94, 5.226], [6.974, 6.236, 5.945], [1.918, 7.254, 13.339], [3.2, 1.849, 9.65], [8.538, 1.652, 11.29], [1.915, 0.639, 7.684], [9.534, 1.0, 5.892], [1.792, 3.168, 7.813], [2.84, 7.321, 5.309], [8.152, 7.243, 8.507], [7.395, 0.229, 8.11], [2.162, 9.77, 5.423], [4.149, 7.168, 7.61], [7.429, 4.682, 5.627], [3.195, 5.057, 6.393], [1.643, 8.293, 5.806], [4.285, 1.384, 12.093], [5.034, 6.461, 9.98], [9.048, 9.944, 5.624], [7.467, 2.858, 7.54], [9.381, 6.061, 11.387], [4.834, 3.632, 10.705], [5.842, 2.591, 16.334], [4.41, 3.12, 7.537], [1.981, 0.748, 6.038], [4.476, 1.979, 10.626], [0.676, 1.856, 9.859], [5.491, 8.99, 8.996], [1.708, 3.025, 12.134], [7.337, 3.072, 5.932], [9.196, 7.953, 7.478], [1.437, 8.235, 7.403], [0.041, 9.824, 11.286], [6.342, 0.992, 19.584], [1.476, 0.623, 18.855], [2.186, 0.502, 23.346], [0.433, 6.9, 23.77], [2.103, 3.633, 17.774], [2.189, 9.749, 21.762], [6.109, 4.904, 18.694], [5.686, 9.756, 21.758], [9.185, 0.503, 23.344], [5.686, 7.229, 21.959], [0.212, 7.32, 18.3], [5.686, 0.506, 23.342], [6.999, 8.163, 19.93], [9.16, 4.436, 15.442], [5.686, 1.979, 21.952], [9.344, 4.561, 19.696], [7.437, 8.343, 22.242], [7.436, 4.46, 23.715], [5.685, 5.755, 23.347], [0.437, 3.088, 22.244], [3.937, 4.46, 23.718], [0.578, 8.447, 20.066], [7.775, 4.67, 16.842], [0.456, 4.043, 16.483], [6.569, 9.688, 17.578], [5.364, 7.446, 18.051], [7.398, 6.6, 16.271], [1.355, 3.985, 14.73], [0.436, 4.458, 23.715], [9.186, 7.224, 21.949], [1.95, 8.27, 17.87], [7.439, 6.903, 23.769], [9.38, 3.688, 17.902], [7.437, 3.092, 22.241], [2.186, 7.221, 21.956], [3.051, 0.577, 15.764], [3.935, 8.341, 22.246], [7.516, 7.836, 17.837], [7.436, 9.71, 23.717], [0.434, 9.708, 23.712], [7.656, 3.285, 20.133], [2.186, 1.971, 21.954], [0.749, 6.068, 16.737], [4.032, 8.458, 20.182], [3.934, 6.901, 23.774], [5.249, 6.412, 19.664], [9.187, 1.974, 21.954], [4.632, 8.695, 15.354], [3.922, 3.173, 20.084], [2.258, 9.4, 19.48], [3.935, 3.092, 22.244], [5.627, 9.698, 19.479], [8.643, 6.13, 18.524], [2.385, 1.592, 17.379], [2.185, 5.752, 23.347], [5.685, 4.507, 21.76], [3.935, 1.651, 23.77], [3.937, 9.71, 23.719], [2.188, 4.356, 19.661], [7.435, 1.653, 23.767], [9.183, 9.752, 21.759], [0.577, 5.699, 19.537], [5.809, 2.896, 19.246], [9.187, 4.501, 21.758], [0.436, 1.65, 23.773], [3.424, 5.87, 19.264], [4.869, 10.26, 16.421], [0.402, 3.23, 20.147], [9.186, 5.754, 23.341], [9.312, 8.675, 17.767], [0.437, 8.338, 22.241], [2.188, 4.5, 21.762], [3.97, 10.31, 18.311], [5.807, 1.267, 15.408], [7.056, 2.669, 17.447], [0.312, 1.87, 13.962], [0.92, 10.475, 12.449], [3.595, 3.467, 13.505], [3.326, 6.645, 16.678], [4.364, 7.909, 12.62], [6.072, 6.86, 14.322], [0.646, 1.915, 16.453], [6.074, 4.039, 15.628], [9.229, 0.952, 18.916], [4.568, 2.423, 17.393], [0.059, 5.856, 13.774], [6.152, 9.918, 12.07], [2.813, 9.57, 13.633]]}, "structure_after_r2SCAN": {"cell_angstrom": [10.5, 10.5, 29.0], "elements": "O O O O Si O O Si O Si O Si O O O O O Si Si O O Si Si Si O Si O O O Si O O O Si Si O O O Si O Si O O Si O Si O O Si O O O O O Si O O O O O O Si O Si Si O O O Si O O Si O O Hf O O O O O Hf O Hf Hf O O O Hf Hf O Hf Hf O O Hf Hf O O O O O O O O O Hf O O Hf Hf O O O O O O O Hf O O O Hf Hf Hf O Hf Hf O O O Hf O O O Hf O O O Hf O Hf O Hf O O O O Sr O Sr Sr O Sr O O Ba O Sr Ba Sr", "tags": "1110101011001110101010100111111101010000011100000000000110011100111100011122121222121121222221111111221212212122121121211121112222122112211121221111111111111111", "positions_angstrom": [[3.348, 5.574, 11.678], [7.991, 7.972, 9.95], [9.756, 2.743, 11.823], [5.884, 2.443, 5.498], [0.632, 3.041, 10.973], [0.564, 1.267, 5.413], [9.156, 0.227, 11.064], [8.22, 1.629, 8.298], [8.996, 5.857, 8.875], [4.15, 5.114, 10.345], [4.979, 0.571, 7.264], [3.121, 4.092, 7.681], [7.636, 7.728, 12.592], [0.758, 9.518, 9.798], [0.796, 6.908, 9.586], [8.508, 2.124, 5.259], [9.983, 8.471, 11.8], [9.2, 8.319, 5.876], [1.482, 8.268, 9.04], [8.0, 7.351, 5.27], [5.59, 0.976, 9.842], [5.835, 0.018, 8.517], [8.676, 7.593, 11.428], [1.862, 1.843, 8.776], [3.276, 1.653, 5.63], [4.457, 7.712, 9.073], [8.294, 2.228, 9.765], [3.197, 4.909, 9.066], [4.004, 5.919, 14.114], [3.452, 6.798, 12.843], [7.397, 1.734, 12.316], [0.432, 4.404, 10.132], [7.012, 6.582, 7.547], [10.192, 5.791, 9.943], [3.934, 6.487, 6.168], [3.028, 8.28, 9.593], [9.583, 1.3, 7.495], [5.411, 6.386, 5.474], [4.66, 1.943, 6.448], [0.157, 7.94, 5.226], [6.974, 6.236, 5.945], [2.047, 7.46, 13.248], [3.206, 1.818, 9.638], [8.562, 1.75, 11.283], [1.915, 0.639, 7.684], [9.534, 1.0, 5.892], [1.792, 3.168, 7.813], [2.84, 7.321, 5.309], [8.152, 7.243, 8.507], [7.395, 0.229, 8.11], [2.162, 9.77, 5.423], [4.149, 7.168, 7.61], [7.429, 4.682, 5.627], [3.195, 5.057, 6.393], [1.643, 8.293, 5.806], [4.286, 1.359, 12.079], [5.056, 6.44, 9.932], [9.048, 9.944, 5.624], [7.467, 2.858, 7.54], [9.41, 6.113, 11.371], [4.813, 3.629, 10.701], [6.082, 2.761, 16.05], [4.41, 3.12, 7.537], [1.981, 0.748, 6.038], [4.479, 1.964, 10.612], [0.661, 1.868, 9.83], [5.503, 8.982, 8.954], [1.798, 3.016, 12.015], [7.337, 3.072, 5.932], [9.196, 7.953, 7.478], [1.437, 8.235, 7.403], [0.056, 9.894, 11.246], [6.588, 1.165, 19.299], [1.737, 0.793, 18.64], [2.418, 0.652, 23.057], [0.666, 7.051, 23.481], [2.363, 3.809, 17.494], [2.422, 9.899, 21.473], [6.357, 5.06, 18.413], [5.919, 9.906, 21.469], [9.417, 0.654, 23.055], [5.918, 7.38, 21.67], [0.417, 7.507, 18.024], [5.918, 0.656, 23.054], [7.188, 8.312, 19.612], [9.356, 4.544, 15.217], [5.918, 2.13, 21.664], [9.586, 4.758, 19.435], [7.669, 8.493, 21.953], [7.669, 4.611, 23.426], [5.918, 5.906, 23.058], [0.67, 3.239, 21.955], [4.17, 4.61, 23.43], [0.79, 8.612, 19.78], [7.994, 4.829, 16.612], [0.666, 4.189, 16.274], [6.772, 9.847, 17.301], [5.592, 7.554, 17.69], [7.689, 6.756, 15.983], [1.479, 4.135, 14.508], [0.668, 4.609, 23.426], [9.419, 7.374, 21.66], [2.142, 8.458, 17.586], [7.671, 7.053, 23.48], [9.578, 3.868, 17.666], [7.669, 3.243, 21.952], [2.418, 7.372, 21.667], [3.273, 0.78, 15.506], [4.167, 8.491, 21.957], [7.75, 8.012, 17.531], [7.669, 9.861, 23.428], [0.667, 9.858, 23.424], [7.892, 3.453, 19.852], [2.418, 2.122, 21.665], [0.915, 6.248, 16.449], [4.27, 8.608, 19.882], [4.166, 7.052, 23.485], [5.487, 6.602, 19.346], [9.42, 2.125, 21.666], [4.962, 8.95, 14.983], [4.146, 3.319, 19.791], [2.486, 9.553, 19.213], [4.168, 3.242, 21.955], [5.855, 9.886, 19.196], [8.86, 6.335, 18.291], [2.634, 1.754, 17.151], [2.418, 5.902, 23.058], [5.918, 4.658, 21.471], [4.168, 1.802, 23.481], [4.17, 9.86, 23.43], [2.43, 4.527, 19.386], [7.667, 1.803, 23.479], [9.416, 9.902, 21.47], [0.822, 5.862, 19.229], [6.05, 3.067, 18.97], [9.419, 4.652, 21.469], [0.668, 1.8, 23.484], [3.661, 6.035, 18.977], [5.104, 10.454, 16.132], [0.633, 3.398, 19.859], [9.418, 5.905, 23.052], [9.536, 8.856, 17.428], [0.669, 8.488, 21.952], [2.421, 4.651, 21.474], [4.195, 10.469, 18.034], [6.07, 1.434, 15.124], [7.288, 2.82, 17.163], [0.378, 1.97, 13.877], [0.954, 10.568, 12.373], [3.632, 3.558, 13.409], [3.484, 6.821, 16.42], [4.492, 7.946, 12.412], [6.2, 6.784, 14.144], [0.851, 2.066, 16.297], [6.287, 4.223, 15.366], [9.493, 1.16, 18.708], [4.807, 2.572, 17.102], [0.137, 6.17, 13.769], [6.304, 10.043, 12.312], [2.99, 9.786, 13.332]]}, "run_times": ["melt and quench of 2 cells with the learned potential PET-MAD, 64 runs (160 atoms): 2,636 to 7,212 s each on 4 vCPUs (AMD EPYC, Intel Xeon).", "r²SCAN relaxation, 127 runs (160 atoms): 93 to 1,221 s each on 16 vCPUs (AMD EPYC, Intel Xeon).", "HSE06 single point, 4 runs (160 atoms): 686 to 1,504 s each on 16 vCPUs (AMD EPYC, Intel Xeon)."]}